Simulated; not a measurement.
{"formula": "KLi3Pa4O12", "space_group": "Im-3", "property": "electric field gradients and quadrupole couplings", "method": {"name": "r²SCAN", "program": "dft", "known_error": "In our tests on 74 crystals, 83 quadrupole couplings of various elements lay typically 10% from the measured ones, and within 25% four times in five, though small ones can be far off."}, "notes": ["The gradients are for atoms at rest. Vzz is the tensor's principal value of largest size. A coupling is the size of eQVzz/h, for the isotope's tabulated quadrupole moment Q (Stone, IAEA, INDC(NDS)-0833, 2021). The gradients are calculated with harder PAW data than usual, which can change the gradients at elements other than Pa by about a tenth.", "Spin–orbit coupling is left out, which can move the gradients at and beside Pa. In our tests it moved some heavy elements' by next to nothing, and Bi's in Bi₂Se₃ by over half.", "The remaining notes are on the crystal's structure and ground state.", "Few compounds of Pa have been made, so a missing competing phase is likelier than usual.", "Where empty 5f levels set the gap, that in r²SCAN can be far narrower than a hybrid functional's, and we haven't tested it against measurement.", "With spin–orbit coupling a gap in r²SCAN is usually too narrow, so it needn't be nearer the real one than the gap without."], "values": {"sites": {"K": {"Vzz_1e21_V_per_m2": 0.0}, "Li": {"Vzz_1e21_V_per_m2": 0.29, "asymmetry": 0.13, "isotope": "7Li", "quadrupole_coupling_size_MHz": 0.283, "highest_NQR_line_MHz": 0.142}, "Pa": {"Vzz_1e21_V_per_m2": 7.71, "asymmetry": 0.0, "Vzz_axis": "along ⟨111⟩"}, "O": {"Vzz_1e21_V_per_m2": -0.44, "asymmetry": 0.18, "isotope": "17O", "quadrupole_coupling_size_MHz": 0.27, "highest_NQR_line_MHz": 0.081}}}, "structure": {"cell": {"a": 8.201}, "sites": [["K", "2a", 0, 0, 0], ["Li", "6b", 0, 0.5, 0.5], ["Pa", "8c", 0.25, 0.25, 0.25], ["O", "24g", 0, 0.1788, 0.3074]], "relaxed_in": "r²SCAN", "starting_structure": "a calculated one from the Alexandria database"}, "ground_state": {"method": "r²SCAN", "program": "dft", "energy_above_hull_meV_per_atom": 74, "magnetic_order": "none"}, "notes_on_the_results": {"notes": ["Among the atoms of Pa, Vzz lies along 4 different directions."]}, "run_times": {"this_property": ["r²SCAN single point with electric field gradients (20 atoms, 6×6×6 k-mesh, 800 eV cutoff): 76 s on 4 vCPUs (Intel Xeon)."]}}